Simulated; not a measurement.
{"formula": "CsNpWO6", "space_group": "Imma", "property": "effective masses", "method": {"name": "r²SCAN without spin–orbit coupling or phonons, as the bare bands' conductivity masses, averaged over each edge's carriers at 300 K", "program": "The DFT code and BoltzTraP2 26.3.1", "known_error": "We have no test on magnets or on f bands, whose masses depend strongly on the functional."}, "notes": ["A carrier's mass is the harmonic mean over directions.", "The distance to the next band is the least at one k-point, among the states within 0.1 eV of the edge.", "A density-of-states mass is that of one band with both spins which would hold as many carriers.", "The moments are held in their order, which a real crystal may have lost at 300 K. Another order, even of nearly the same energy, can halve or double a heavy mass.", "In reality an actinide's 5f bands are much changed by spin–orbit coupling and by correlation, which are left out, so the figures for any edge that is made of them are only a rough guide.", "Coordinates of k are in the reciprocal axes of the conventional cell.", "The remaining notes are on the crystal's structure and ground state.", "A partly filled 5f shell has several states in r²SCAN, and a calculation can end in one that is up to 0.1 eV per atom above the lowest, with another gap and another ranking of the magnetic orders.", "The ground state's moments on neptunium are the spins alone, without the orbital moments that spin–orbit coupling brings. The real moments on neptunium, and their order, may be quite different, or they may vanish.", "r²SCAN puts the filled 5f levels of neptunium too high and the empty ones too low, so the real gap may be much wider than r²SCAN's, as it was by 1.5 to 2 eV in our tests of three dioxides.", "The ground state's two gaps alone don't show whether spin–orbit coupling has inverted the bands.", "With spin–orbit coupling a gap in r²SCAN is usually too narrow, unless the bands are inverted, so it needn't be nearer the real one than the gap without.", "r²SCAN can choose the wrong magnetic order, or give one to a crystal that really has none."], "caution": "Some of these results are doubtful; see the notes after them.", "structure": {"cell": {"a": 7.41, "b": 7.811, "c": 10.816}, "sites": [["Cs", "4e", 0, 0.25, 0.6147], ["Np", "4a", 0, 0, 0], ["W", "4c", 0.25, 0.25, 0.25], ["O", "4e", 0, 0.25, 0.2968], ["O", "4e", 0, 0.25, 0.9284], ["O", "16j", 0.2026, 0.0769, 0.13]], "relaxed_in": "r²SCAN", "starting_structure": "a calculated one from the Alexandria database"}, "values": {"electron_mass_mₑ": 1.3, "electron_masses_by_direction_mₑ": {"along a": 1.0, "along c": 1.2, "along b": 2.2}, "electron_density_of_states_mass_mₑ": 1.8, "effective_density_of_conduction_states_at_300_K_per_cm3": 6.1e+19, "conduction_bottom_at": "zone-boundary point k = (0, 0, 1)", "distance_to_the_next_conduction_band_of_its_spin_eV": 0.01, "distance_to_the_conduction_bottom_of_the_other_spin_eV": 0.4, "hole_mass_mₑ": 2.1, "hole_masses_by_direction_mₑ": {"along c": 1.3, "along b": 2.5, "along a": 3.9}, "hole_density_of_states_mass_mₑ": 1.2, "effective_density_of_valence_states_at_300_K_per_cm3": 3.5e+19, "valence_top_at": "Γ", "distance_to_the_next_valence_band_of_its_spin_eV": 0.21, "distance_to_the_valence_top_of_the_other_spin_eV": 1.72}, "ground_state": {"method": "r²SCAN", "program": "dft", "energy_above_hull_meV_per_atom": 39, "magnetic_order": "ferromagnetic", "kind_of_order_is_decided_in_this_method": false}, "notes_on_the_results": {"notes": ["Spin–orbit coupling, which is left out, takes much of r²SCAN's gap, so the real masses may be far from these, and even several times lighter.", "HSE06 puts the conduction bottom at zone-boundary point k = (0, 0.5, 0.5), so the electrons' masses may differ from these.", "The gap of these bands, 0.34 eV, is well under HSE06's, 2.08, so their edges may be other states than the real ones, or have other shapes.", "The remaining notes are on the crystal's structure and ground state.", "The magnetic order is undecided, since the lowest states are too close to rank with confidence.", "The gap depends on the order: in r²SCAN and on the same k-points, another state, with opposed spins and no net moment, has a gap that is 0.32 eV wider."]}, "run_times": {"this_property": ["r²SCAN single point with band energies, 6 runs (18 atoms, 128 k-points, spin-polarised): from 55 s (bands at 320 k-points) to 2.2 min (bands at 258 k-points) on 16 vCPUs, summing to 8.4 min.", "BoltzTraP2, band interpolation and Boltzmann transport (18 atoms, 8 bands, 516 irreducible k-points): 14 s on 4 vCPUs (Intel Xeon).", "Together these used 2.3 vCPU-hours."]}}